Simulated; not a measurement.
{"formula": "ZrO2", "space_group": "P4_2/nmc", "property": "the electronic and static permittivities, Born charges and optical vibrations at Γ", "method": {"name": "a repeat of the dielectric response, starting from the crystal as relaxed in r²SCAN", "program": "VASP 6.6.1", "run_in": "r²SCAN", "the_first_calculation_was_run_in": "r²SCAN", "as_run": ["VASP calculated the response to a field from finite fields, and the vibrations at Γ from displacements in r²SCAN, for the crystal as our DFT code relaxed it."], "by_quantity": ["birefringence: r²SCAN, of the electrons alone, at long wavelengths; in size", "refractive index: r²SCAN, of the electrons alone, at long wavelengths"], "the_first_calculation_in_general": "Perturbation theory gives the electronic permittivity and, except in most magnets, the Born charges. Where it can't take the ground state's functional, another stands in. Harmonic vibrations give the ions' part. Against measurements, r²SCAN's electronic permittivity was typically 5% off (HSE06's 2%), at worst 31% high or 66% low, and the top frequency 3%. Across 120 crystals, r²SCAN's static permittivity was typically 4% off below 20, and 21% above. Our DFT code gives the electrons' response and force constants. A repeat uses VASP. Our own scripts take slopes where runs give only forces or Berry phases, impose symmetry and sum rules, find the modes, and apply Gonze and Lee's formulas.", "caveats": ["VASP's response to a field is on a fixed k-mesh, and unlike our DFT code's has no test of its own error."]}, "notes": ["VASP calculated the response to a field from finite fields, and the vibrations at Γ from displacements in r²SCAN, for the crystal as our DFT code relaxed it.", "VASP's response to a field is on a fixed k-mesh, and unlike our DFT code's has no test of its own error. We set its finite fields up to 2.5 times as strong as those from which VASP warns of tunnelling."], "values": {"electronic_permittivity": 5.06, "static_permittivity": 56.7, "refractive_index": 2.249, "birefringence": 0.13, "lowest_optical_vibration_at_Γ_in_cm⁻¹": 101, "highest_vibration_at_Γ_without_the_longitudinal_shift_in_cm⁻¹": 647, "highest_vibration_at_Γ_with_the_longitudinal_shift_in_cm⁻¹": 745}, "structure": {"origin_choice": 2, "cell": {"a": 3.601, "c": 5.228}, "sites": [["Zr", "2a", 0.75, 0.25, 0.75], ["O", "4d", 0.25, 0.25, 0.0532]], "relaxed_in": "r²SCAN", "starting_structure": "a calculated one from the Materials Project"}, "notes_on_the_results": {"notes": ["Electronic permittivity ε∞, with the ions held: 5.25 in the plane of a and b and 4.67 along c, with a mean of 5.06. Well below the gap and above the vibrations, the mean gives a refractive index of 2.249, and the birefringence is 0.130, with the lower index for a field along c.", "Born charges in e, as means over directions: Zr +5.43, O −2.72 (principal values −3.66, −2.43 and −2.06).", "Static permittivity, with the ions free and the cell held: 76.1 in the plane of a and b and 17.9 along c, with a mean of 56.7. Of the 51.6 that the ions add to the mean, 42.1 comes from the vibration at 101 cm⁻¹ (kinetic energy 86% O and 14% Zr), 5.10 from that at 439 cm⁻¹ (88% O and 12% Zr) and 4.40 from that at 332 cm⁻¹ (74% O and 26% Zr). The polar vibrations' mean frequency, weighted by what each adds and taken over inverse squares, is 111 cm⁻¹.", "Optical vibrations at Γ, without the longitudinal shift, in cm⁻¹: 101* (×2), 136 (×2), 300, 301, 332*, 439* (×2), 439 (×2), 598, 643 (×2), 647. Those marked * are infrared-active. The lowest one's kinetic energy is 86% O and 14% Zr, and the highest one's 100% O. With the field that a long polar wave brings, the highest frequency in any direction is 745 cm⁻¹, and that vibration's kinetic energy is 78% O and 22% Zr."]}, "run_times": {"this_calculation": ["VASP, r²SCAN finite-field permittivity and Born charges with their ground state (6 atoms, 100 k-points): 16 min on 16 vCPUs (AMD EPYC).", "VASP, r²SCAN forces in one displaced cell for Γ phonons, 8 runs (6 atoms, 150 k-points): 27 to 51 s each on 16 vCPUs (AMD EPYC), summing to 5.0 min.", "Together these used 5.5 vCPU-hours."]}}